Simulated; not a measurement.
{"step": "CHCC* → CH* + C2*", "face": "Ni(111)", "about": "Part of a network of reactions for the thermal atomic layer deposition of Ni on itself. The slab was cut from the crystal at rev-vdW-DF2's lattice (a = 3.497 Å), and is 6.1 Å thick, with its lowest 50% of atoms held. It's a magnet in rev-vdW-DF2, with up to 0.7 μB on an atom, and the learned potentials that proposed its structures take no spin. In rev-vdW-DF2's tests of this slab with Cl, CO and an adatom, a finer k-mesh than the energies' moved an energy of adsorption by up to 0.01 eV (0.8%), a wider cell (where the site was the same) by 0.007 eV (0.4%), and more held layers by 0.01 eV (0.6%), where the percentages are of those energies' mean size. r²SCAN+rVV10 makes the clean slab a stronger magnet than rev-vdW-DF2 does (0.81 μB an atom against 0.65), and can stand apart on it: counted from CH₄ and H₂, it puts a C atom 0.48 eV higher, against at most 0.13 on the pure metals without spin.", "method": "Plane-wave PAW DFT in our DFT code. rev-vdW-DF2 made the structures and vibrations, from starts that learned potentials proposed, and r²SCAN+rVV10, optB88-vdW and RPBE are single points on those structures. optB88-vdW is close kin to rev-vdW-DF2, so their agreement shows little, and RPBE has no dispersion, so it binds large fragments too weakly. A star marks what is adsorbed. Each fragment is alone in its cell on a clean face, where a film that grows is crowded and rough. Energies are electronic, with no zero-point energy unless they say so. The slab is Ni64, with its lowest 32 atoms held, in a cell of 0.85 nm² by 22.5 Å, with a dipole correction. Its k-mesh is 2×2 shifted for structures and 3×3 shifted for energies, which are extrapolated from a Gaussian smearing of 0.2 eV. Each energy had a search for lower electronic states. rev-vdW-DF2's also tested for a magnet, and the other methods have spin only where it found one. Wavenumbers are with the slab held still, so by the reduced mass the stretch of a bond to one of its atoms is too low, by up to about half where that atom is much the lighter. Reactants and products are each at their lowest found, and apart, from runs that aren't among those timed here. Atoms count as bonded within 1.22 times the sum of their covalent radii plus 0.1 Å, and hollows of different stacking aren't told apart.", "search": "The learned potential PET-MAD began 18 scans and 40 guesses with the bonds half made, and refined the lowest, which it also tried at 24 other places. Another learned potential climbed from 32 copies of the lowest tops. DFT tried 2 of the lowest paths, and a lower one may exist. Moves between sites and conformers are taken to be faster than the step. One calculator jumped between all these structures, which is the likely cause of any warning on its trajectory's energy.", "known_errors": ["Against 15 barriers of small molecules on Ru, Rh, Ir and NiAl, derived from measurements (three are those of functionals that match molecular beams, one of them RPBE), the mean absolute error was 0.41 eV (46% of the mean size) in rev-vdW-DF2, 0.50 (55%) in r²SCAN+rVV10, 0.35 (39%) in optB88-vdW and 0.16 (18%) in RPBE. On average rev-vdW-DF2 put the 7 from the gas 0.56 eV (77%) too low, the 5 splittings on the surface 0.29 eV (31%) too low and the 3 recombinations 0.28 eV (22%) too high. In rev-vdW-DF2, 29 differences between them of over 0.2 eV (0.87 on average) were 58% off, and 86% had the right sign. So rev-vdW-DF2 missed our pass mark (0.2 eV and 25%, with differences under 50% off and 85% right in sign). RPBE met it. Trends between faces are barely tested. No measured case had a halogen, a precursor or a large ligand, or was on Mo or a silicide.", "A random 162 steps were searched again on PET-MAD alone, about three times as hard and from another seed. In rev-vdW-DF2 its top was over 0.1 eV lower (about 14% of a typical barrier) in 24, and that much higher in 11. Only 10 of the lower ones were converged saddles that lead to the products, and those were at most 0.5 eV lower.", "As a test of the program alone, VASP made r²SCAN+rVV10 single points on the same structures for 1099 steps of smaller fragments without spin. Its barriers differed from our DFT code's by a mean 0.004 eV (0.6% of their mean size), and by at most 0.03."], "outcome": "The top is a saddle that was converged on DFT's forces, with a negative curvature along its mode. DFT relaxations from its two sides gave the structures before and after it. Those could stop at 0.05 eV/Å, so either may be a shelf and no true minimum.", "top_above_the_reactants_eV": {"rev-vdW-DF2": 1.14, "r²SCAN+rVV10": 1.2, "optB88-vdW": 1.19, "RPBE": 1.21, "range": "0.07 eV, 6% of their mean size (0.06 eV without RPBE)"}, "reaction_energy_eV": {"rev-vdW-DF2": 0.22, "r²SCAN+rVV10": 0.19, "optB88-vdW": 0.23, "RPBE": 0.25, "range": "0.06 eV, 27% of their mean size (0.04 eV without RPBE)", "signs": "agree"}, "rates": {"about": "By transition-state theory, at kT/h over the highest in free energy of the top and the two sides, with no tunnelling, diffusion or count of equivalent paths. Where two fragments meet, a constant is per site, and is to be multiplied by both coverages. The adsorbate's atoms vibrate harmonically on a rigid slab, with imaginary modes and those under 50 cm⁻¹ raised to that, which understates the entropy of what is loosely bound.", "°C": [200, 300, 400], "forward": {"rev-vdW-DF2_zero_point_change_to_the_top_eV": -0.06, "rev-vdW-DF2_prefactor_over_the_top_at_300_°C_per_s": "6.0e+12", "log10_rate_constant_per_s": {"rev-vdW-DF2": [1.2, 3.3, 4.7], "r²SCAN+rVV10": [0.6, 2.8, 4.3], "optB88-vdW": [0.7, 2.9, 4.4], "RPBE": [0.4, 2.6, 4.2], "range": [0.8, 0.7, 0.5], "range_without_RPBE": [0.6, 0.5, 0.4]}}, "backward": {"rev-vdW-DF2_zero_point_change_to_the_top_eV": -0.02, "rev-vdW-DF2_prefactor_over_the_top_at_300_°C_per_s": "8.9e+12", "log10_rate_constant_per_s": {"rev-vdW-DF2": [3.3, 5.0, 6.2], "r²SCAN+rVV10": [2.4, 4.3, 5.6], "optB88-vdW": [3.0, 4.8, 6.0], "RPBE": [2.9, 4.7, 5.9], "range": [0.9, 0.7, 0.6], "range_without_RPBE": [0.9, 0.7, 0.6]}}}, "in_rev-vdW-DF2": {"apart": {"CHCC*": "C to 3 Ni; C to 2 Ni (×2)", "CH*": "C to 3 Ni", "C2*": "C to 3 Ni (×2)"}, "along_the_path": {"before": {"eV_against_the_top_on_the_structures_mesh": -1.13, "parting_C2–C3_Å": 1.38, "bonded": "C to 3 Ni; C to 2 Ni (×2)"}, "top": {"eV_against_the_top_on_the_structures_mesh": 0.0, "parting_C2–C3_Å": 1.94, "bonded": "C to 3 Ni (×3)"}, "after": {"eV_against_the_top_on_the_structures_mesh": -0.79, "parting_C2–C3_Å": 2.89, "bonded": "C to 3 Ni (×3)"}}, "at_the_top": {"bonds_to_the_slab_Å": {"C1–Ni(s)": [1.89, 1.95, 1.96], "C2–Ni(s)": [1.86, 1.98, 2.12], "C3–Ni(s)": [1.84, 1.86, 2.06]}, "own_bonds_Å": {"C1–C2": 1.35, "C3–H4": 1.1}, "bader_charge_e": -1.06, "bader_charges_e": {"C1": -0.41, "C2": -0.38, "C3": -0.38, "H4": 0.1}, "work_function_eV": {"clean": 5.33, "with_it": 5.22}, "d_band_centre_of_the_bonded_atoms_when_clean_eV": -1.46, "moment_of_the_cell_μB": {"clean": 41.45, "with_it": 39.21}, "largest_move_of_a_slab_atom_Å": 0.25, "wavenumbers_cm-1": "484i 229 366 385 430 449 472 579 658 870 1333 3033", "structure_Å": "C1 0.00 0.00 1.29; C2 0.13 -1.34 1.27; C3 1.14 -2.99 1.31; H4 1.24 -3.14 2.39; Ni(s) -1.40 -0.53 0.04; Ni(s) -0.06 1.57 0.24; Ni(s) 1.33 -0.50 -0.06; Ni(s) -0.20 -2.71 0.04; Ni(s) 1.17 -4.71 0.16; Ni(s) 2.47 -2.65 0.08"}}, "run_times": ["a search for a fragment's poses with the learned potential PET-MAD (68 atoms): 569 s on 16 vCPUs (Intel Xeon).", "a search for a step's saddles with the learned potential PET-MAD (68 atoms): 396 s on 16 vCPUs (AMD EPYC).", "rev-vdW-DF2 search for a saddle and its ends in our DFT code, with the learned potential PET-MAD choosing the steps (68 atoms): 817 s on 16 vCPUs (AMD EPYC).", "rev-vdW-DF2 relaxation of a slab in our DFT code (64 atoms): 78 s on 16 vCPUs (AMD EPYC).", "rev-vdW-DF2 single point on a slab in our DFT code, with a search for lower electronic states, 3 runs (64 to 68 atoms): 131 to 168 s each on 16 vCPUs (AMD EPYC, Intel Xeon).", "r²SCAN+rVV10 single point on a slab in our DFT code, with a search for lower electronic states, 2 runs (64 to 68 atoms): 391 to 550 s each on 16 vCPUs (AMD EPYC, Intel Xeon).", "optB88-vdW single point on a slab in our DFT code, with a search for lower electronic states, 2 runs (64 to 68 atoms): 158 to 215 s each on 16 vCPUs (AMD EPYC, Intel Xeon).", "RPBE single point on a slab in our DFT code, with a search for lower electronic states, 2 runs (64 to 68 atoms): 166 to 316 s each on 16 vCPUs (Intel Xeon).", "searches for saddles and their ends with a learned potential, and not DFT (68 atoms): 5 s on one shared H100.", "rev-vdW-DF2 force constants of an adsorbate by finite differences in our DFT code (68 atoms): 604 s on 16 vCPUs (Intel Xeon)."]}